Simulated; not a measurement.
{"formula": "Th3Ni4Si4", "space_group": "Immm", "property": "Bader charges", "method": {"name": "r²SCAN, with Bader's analysis of the density", "program": "our DFT code", "known_error": "In our tests on over 100 crystals, our DFT code's and VASP's mean charges of an element differed by 0.01 e in the median, and by about 0.3 e at most, in perchlorates, where our DFT code's match a calculation with all the electrons."}, "notes": ["Sites are numbered by element in the order of the structure's list, and are given only where an element's atoms differ by 0.05 e or more.", "A Bader charge is not an oxidation state: in a salt it's usually smaller, and in an alloy it also counts how the atoms share the space.", "Our own script averages the atoms' charges, and gives any maximum of the density on a bond between two like atoms of a non-metal or metalloid to those atoms.", "Electrons between the atoms, as in an electride, count as an atom's unless the density has a maximum there.", "The values leave out spin–orbit coupling."], "structure": {"cell": {"a": 4.087, "b": 4.109, "c": 23.196}, "sites": [["Th", "2a", 0, 0, 0], ["Th", "4j", 0.5, 0, 0.1525], ["Ni", "4i", 0, 0, 0.2485], ["Ni", "4j", 0.5, 0, 0.4024], ["Si", "4i", 0, 0, 0.4476], ["Si", "4j", 0.5, 0, 0.3012]], "relaxed_in": "r²SCAN", "starting_structure": "a calculated one from the Open Quantum Materials Database"}, "values": {"mean_charges_e": {"Th": 1.76, "Ni": -0.74, "Si": -0.58}, "charges_of_unlike_sites_e": {"Th1": 1.72, "Th2": 1.78, "Ni1": -0.61, "Ni2": -0.88, "Si1": -0.82, "Si2": -0.34}, "mean_basin_volumes_Å3": {"Th": 21.6, "Ni": 15.1, "Si": 17.4}}, "ground_state": {"method": "r²SCAN", "program": "our DFT code", "energy_above_hull_meV_per_atom": 0, "magnetic_order": "none"}, "run_times": {"this_property": ["Our DFT code, r²SCAN single point with Bader charges (11 atoms, 560 k-points): 15 s on 16 vCPUs (Intel Xeon)."]}}